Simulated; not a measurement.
{"formula": "HfZrRh", "space_group": "P4/nmm", "property": "orbital make-up of the electronic states", "method": {"name": "r²SCAN, with Löwdin's projections of the states", "program": "our DFT code", "known_error": "In our tests on 61 crystals, our DFT code and VASP agreed within 0.05 eV on a centre and 1 point on a share nine times in ten, but another choice of orbitals often changes a share by 10 to 60% of itself, and typically moves a centre by 0.1 eV, or by 0.3 for an early metal's d and 0.7 for a metal's p."}, "notes": ["Our DFT code projects the states on free atoms' orbitals, made orthogonal by Löwdin's method, and our own script averages over energy, so counts and shares are approximate.", "A shell's centre is the mean energy of the middle 80% of its filled states, over all its element's atoms, and its marks are the means around their 10% and 90% points. Its count includes its share of the bonds, so a formally empty shell has one too.", "Energies are from the Fermi level, and states are counted down to −12 eV, or −17 for Hf 5d and Zr 4d. A shell may have gaps between its marks, so its centre is a mean and needn't be a level. Weight in a distant band can pull a mark far out, and the centre too.", "Densities of states are of both spins, and are converged to about 5%, except beside narrow peaks and in dips. Those at the Fermi level are averaged over about 0.1 eV, so beside a steep edge they take in its tail.", "The rest of the states lies in shells that aren't named, such as most elements' outer s, or in no orbital, as between the atoms. Most metals' empty p shells aren't projected on, so their neighbours' counts and shares take in part of that weight.", "These states are calculated without spin–orbit coupling, which would split Hf 5d."], "caution": "The crystal's structure or ground state is in some doubt; see the notes after the results.", "structure": {"origin_choice": 2, "cell": {"a": 3.274, "c": 10.589}, "sites": [["Hf", "2c", 0.25, 0.25, 0.0938], ["Zr", "2c", 0.25, 0.25, 0.4034], ["Rh", "2c", 0.25, 0.25, 0.7533]], "relaxed_in": "r²SCAN", "starting_structure": "a calculated one from the Open Quantum Materials Database"}, "values": {"filled_shells": {"Hf 5d": {"electrons_per_atom": 3.0, "centre_eV": -1.98, "lower_mark_eV": -4.2, "upper_mark_eV": -0.4}, "Zr 4d": {"electrons_per_atom": 3.0, "centre_eV": -1.87, "lower_mark_eV": -4.0, "upper_mark_eV": -0.4}, "Rh 4d": {"electrons_per_atom": 8.3, "centre_eV": -3.1, "lower_mark_eV": -4.2, "upper_mark_eV": -1.5}}, "states_at_the_fermi_level_per_eV_per_atom": 0.69, "mean_states_per_eV_per_atom_in_ranges_from_the_fermi_level": {"−1.5 to 0 eV": 0.94, "−0.3 to 0 eV": 0.7, "0 to 0.3 eV": 0.7, "0 to 1.5 eV": 0.81}, "shares_at_the_fermi_level_percent": {"Rh 4d": 29, "Zr 4d": 28, "Hf 5d": 27, "the rest": 16}, "states_at_the_fermi_level_per_eV_per_atom_of_its_element": {"Hf 5d": 0.55, "Zr 4d": 0.59, "Rh 4d": 0.6}}, "ground_state": {"method": "r²SCAN", "program": "our DFT code", "energy_above_hull_meV_per_atom": 17, "magnetic_order": "none"}, "notes_on_the_results": {"notes": ["Within 1.5 eV of the Fermi level the density of states, per eV and atom and averaged over about 0.1 eV, is highest (1.97) at −0.70 eV. It stays above half of that from −0.88 to −0.43 eV. Within 1.5 eV of the Fermi level it is lowest (0.47) at the lower end of that range.", "The remaining notes are on the crystal's structure and ground state.", "Another structure of this formula, one built by analogy with a form of HfZrIr, in space group Pnma, lies 12 meV per atom below the crystal."]}, "run_times": {"this_property": ["Our DFT code, r²SCAN single point with density of states (6 atoms, 484 k-points, 2,800-point k-mesh for the density of states): 38 s on 4 vCPUs (Intel Xeon)."]}}